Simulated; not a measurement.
{"formula": "TaMnRuAl", "space_group": "P4mm", "property": "optical response and colour of a metal", "method": {"name": "r²SCAN", "program": "dft", "known_error": "In our tests on 21 metals, its reflectance near 633 nm missed the measured one by 4 percentage points in the median, but by 19 to 28 in copper, TiN and AuAl₂, and in an earlier test by 38 in VN."}, "notes": ["The spectrum is that of independent particles, without local fields or spin–orbit coupling. The free electrons' damping isn't calculated, but taken as 0.1 eV. The transitions between bands are smeared by 0.1 eV, and their lifetimes, which would smooth peaks and dips, are left out.", "A reflectance is a flat surface's at normal incidence, and the colour is that of its mirror reflection in daylight. They and ε are means over polarisations. The film is free-standing and has that mean ε, and the sunlight is AM1.5G. The sphere is far smaller than the wavelength, and a value for a range is a mean over photon energy.", "These are the figures of the magnetic order that is given, and can change much with that order. The plasma energy and colour can be far off if the moments are false. Its magnetic order, with its orbitals, has less symmetry than the structure, and so adds to any difference between polarisations. Domains, or warmth, would average that part out.", "The lowest plasmon is taken as the first energy at which ε₁ rises through zero with an ε₂ under 2, or under 5 if that zero is sharp. The strongest peak of energy loss can lie far higher. Over 8 eV ε₁ often grazes zero, so the plasmon can be many eV wide, and another zero could have counted. Its energy hasn't been tested against measurement.", "The remaining notes are on the crystal's structure and ground state.", "r²SCAN can give a metal moments that are too large, or that the real one lacks, and can choose the wrong order."], "caution": "The crystal's structure or ground state is in some doubt; see the notes after the results.", "structure": {"cell": {"a": 3.094, "c": 6.024}, "sites": [["Ta", "1a", 0, 0, 0], ["Mn", "1b", 0.5, 0.5, 0.2548], ["Ru", "1b", 0.5, 0.5, 0.7417], ["Al", "1a", 0, 0, 0.4986]], "relaxed_in": "r²SCAN", "starting_structure": "a calculated one from the Alexandria database"}, "values": {"unscreened_plasma_energy_of_free_electrons_eV": 2.62, "polarisation_of_plasmon_and_onset": "across c", "lowest_plasmon_eV": 21.18, "interband_onset_eV": null, "reflectance_percent": {"450 nm": 49, "550 nm": 52, "633 nm": 54, "650 nm": 54}, "permittivity_at_633_nm": {"ε1": 7.0, "ε2": 25}, "interband_ε2": {"0.5 eV": 68, "0.75 eV": 45, "1 eV": 33, "1.25 eV": 21, "1.5 eV": 23, "2 eV": 24, "3 eV": 18, "5 eV": 13}, "colour_CIELAB": {"L*": 77, "a*": 1, "b*": 3, "C*": 3}, "sunlight_absorbed_by_an_opaque_piece_percent": 45, "daylight_through_a_10_nm_film_percent": 20, "width_of_hyperbolic_range_eV": null, "absorption_of_a_small_sphere_in_water_um2_per_um3": {"400 to 700 nm": 11, "700 to 1350 nm": 4.2}, "mean_interband_ε2_from_800_to_2500_nm": 36}, "ground_state": {"method": "r²SCAN", "program": "dft", "energy_above_hull_meV_per_atom": 120, "magnetic_order": "antiferromagnetic"}, "notes_on_the_results": {"notes": ["The free electrons' plasma energy is 2.62 eV (3.0 across c and 1.4 along c). The plasmon is given for light polarised across c, where the crystal conducts best. That polarisation's ε₁ first rises through zero at 0.30 eV, but with an ε₂ of 93 that is too damped to count as a plasmon. The lowest zero that is sharp, or has little loss, is the plasmon at 21.18 eV.", "Up to 8 eV, the mean ε₂ of the transitions between bands has local peaks of 69 at 0.5 eV and 27 at 1.7 eV. For light polarised across c, the ε₂ of the transitions between bands is already over 1 at 0.3 eV, the lowest energy that is looked at, so no onset is given. A clear window, in which it stays under 1 just above the plasmon, is looked for only where the plasmon lies under 5 eV.", "At 633 nm, depending on the polarisation, it reflects 51% across c and 58% along c, a contrast of 7 points.", "The absorption of a small sphere of it in water has no strong, clear peak between 0.5 and 5 eV, but rises to 40 μm² per μm³ by 5 eV. The sphere's plasmon needs ε₁ near −3.5 and a small ε₂.", "From 0.3 eV, the lowest energy that is looked at, to 1.42 eV, ε₁ is negative for one polarisation and positive for another, and that is the widest of several such stretches. But to count as hyperbolic it has to be larger in size than ε₂ in both, and no such range is 0.05 eV wide. Within that stretch it comes nearest at 1.16 eV, where ε is −7.0 + 25i across c and 28 + 20i along c.", "The order of its spins splits polarisations that the structure makes alike, so its contrast between polarisations and any hyperbolic range may owe something to that order, and aren't given as values.", "The remaining notes are on the crystal's structure and ground state.", "In its magnetic order, a distortion strains the crystal by up to 0.4%, which is averaged out in the structure that is given."]}, "run_times": {"this_property": ["r²SCAN single point with independent-particle optics (8 atoms, 2,048 k-points, 114 bands, k·p interpolation between the k-points, spin-polarised): 4.1 min on 16 vCPUs (Intel Xeon)."]}}